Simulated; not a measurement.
{"formula": "Ag2InS3", "space_group": "Cc", "property": "relaxed structure and formation energy", "method": {"name": "r²SCAN", "program": "dft", "known_error": "On compounds other than oxides and halides in our tests, it missed measured formation enthalpies by 0.06 eV per atom and volumes by 1.6% on average. Its competing phases and elements may have used any of our builds. Put on one zero, their energies agreed within 0.13 meV per atom in nine of ten, but about one magnetic run in fifty ended in another state."}, "notes": ["A learned potential took the relaxation's first steps, and DFT finished it. No distortion of lower symmetry was looked for, except any that an order of spins or orbitals brings, so the crystal may be unstable against one.", "The hull is built from a list of measured and predicted phases of these elements, in the same method. Most of those were relaxed by a learned potential and then loosely by DFT, which in a few left the potential's cell as it was.", "In our tests the cohesive energies of 22 transition metals missed by 0.4 eV per atom on average, and a compound carries its elements' errors in proportion.", "The states at the Fermi level are averaged over about 0.1 eV.", "A label such as Ag1 counts that element's sites, in the structure's order.", "The formation energy is relative to fcc Ag, tetragonal In and orthorhombic S₈.", "Our list of phases has no other structure of this formula, so none was compared."], "values": {"formation_energy_eV_per_atom": -0.34, "energy_above_hull_meV_per_atom": 78, "cohesive_energy_eV_per_atom": 3.17, "band_gap_eV": 0.0, "states_at_fermi_level_per_eV_per_atom": 0.57, "unenhanced_sommerfeld_coefficient_mJ_per_K2_per_mol_of_atoms": 1.33, "density_g_per_cm3": 4.93, "volume_Å3_per_atom": 23.93, "magnetic_order": "none", "dimensions_of_bonding": 3, "is_polar": true, "nearest_neighbours_Å": {"In–S": 2.46, "Ag–S": 2.47}, "neighbours": {"Ag1": "4 S (2 at 2.47, 1 at 2.48 and 1 at 2.59 Å) [AgS₄ tetrahedron, angles 106 to 114°]", "Ag2": "4 S (1 at 2.48, 2 at 2.49 and 1 at 2.56 Å) [AgS₄ tetrahedron]", "In": "4 S (2 at 2.46 and 2 at 2.50 Å) [InS₄ tetrahedron]", "S1": "2 In at 2.50 Å and 2 Ag at 2.56 and 2.59 Å", "S2": "1 In at 2.46 Å and 3 Ag (1 at 2.47, 1 at 2.48 and 1 at 2.49 Å)", "S3": "1 In at 2.46 Å and 3 Ag (1 at 2.47, 1 at 2.48 and 1 at 2.49 Å)"}, "shortest_distances_of_other_pairs_Å": {"Ag–In": 3.95, "Ag–Ag": 3.99}, "lowest_mixture_of_other_formulas": [{"formula": "AgInS2", "space_group": "I-42d", "share_of_atoms": 0.667, "formation_energy_eV_per_atom": -0.576, "structure_is_from": "the Materials Project"}, {"formula": "AgS2", "space_group": "Pa-3", "share_of_atoms": 0.167, "formation_energy_eV_per_atom": -0.08, "structure_is_by_analogy": true}, {"formula": "Ag2S", "space_group": "Cmcm", "share_of_atoms": 0.167, "formation_energy_eV_per_atom": -0.125, "structure_is_from": "the Materials Project"}], "energy_above_that_mixture_meV_per_atom": 78}, "structure": {"cell": {"a": 7.056, "b": 12.339, "c": 6.973, "beta": 108.89}, "sites": [["Ag", "4a", 0, 0.0836, 0], ["Ag", "4a", 0.0159, 0.2502, 0.5027], ["In", "4a", 0.0205, 0.415, 0.0116], ["S", "4a", 0.3881, 0.0804, 0.133], ["S", "4a", 0.3893, 0.2487, 0.627], ["S", "4a", 0.3894, 0.4155, 0.1262]], "relaxed_in": "r²SCAN", "before_relaxation": {"source": "a calculated one from the Open Quantum Materials Database", "space_group": "Cc", "cell": {"a": 7.145, "b": 12.371, "c": 7.062, "beta": 109.44}, "sites": [["Ag", "4a", 0, 0.0823, 0], ["Ag", "4a", 0.0139, 0.2508, 0.501], ["In", "4a", 0.0186, 0.4143, 0.0113], ["S", "4a", 0.3857, 0.0807, 0.1321], ["S", "4a", 0.3866, 0.25, 0.6263], ["S", "4a", 0.3871, 0.4147, 0.1268]]}}, "notes_on_the_results": {"notes": ["Through its 4 S, each Ag shares corners with 7 Ag (Ag–S–Ag 107 to 112°) and 5 In. Through its 4 S, In shares corners with 10 Ag and 2 In (In–S–In 109°).", "No lower state came from starting with parallel or opposed spins."]}, "run_times": {"relaxation_and_ground_state": ["The learned potential PET-MAD, first guess at the structure, which DFT may not use (12 atoms): 13 s on 4 vCPUs (AMD EPYC).", "r²SCAN single point, 3 runs (12 atoms): from 18 s (120 k-points, light settings) to 31 s (36 k-points, spin-polarised) on 4 vCPUs (AMD EPYC), summing to 76 s.", "r²SCAN single point, 9 runs: from 11 s (12 atoms, 5×5×5 k-mesh, spin-polarised, light settings) to 24 s (24 atoms, 60 k-points, spin-polarised, light settings) on 16 vCPUs (AMD EPYC), summing to 2.7 min.", "r²SCAN relaxation (12 atoms, 135 k-points, 5 steps): 21 s on 16 vCPUs (AMD EPYC).", "r²SCAN single point with band energies (12 atoms, 180 k-points, bands at 222 k-points): 38 s on 16 vCPUs (AMD EPYC).", "Together these used 65 vCPU-minutes."]}}